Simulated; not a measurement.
{"formula": "ZnS", "space_group": "F-43m", "property": "a dopant's or impurity's charge states, levels and formation energy", "of": {"defect": "interstitial Mn"}, "series": ["Guests between the atoms in ZnS (F-43m)", "Mn between the atoms in different crystals"], "results": {"r²SCAN": {"method": {"name": "r²SCAN supercell at one k-point, searched from several starting structures in PBEsol, corrected for its size, and set against HSE06's band edges, with the energies of the states that are stable or nearly so from a larger supercell of 128 atoms", "program": "VASP 6.6.1 for the supercells and the alignment of the band edges, and our DFT code for the host's permittivities, gap in HSE06 and competing phases, with our own scripts for the search, the relaxations and the size correction", "known_error": "As it's run here, against 10 measured levels of interstitials (all in Si or Ge), this method was 0.08 eV off on average, or 7% of the gap (18% at worst), where guessing mid-gap is 27% off. Any that it didn't find in the gap (2) count as at its edge. That passed our mark. The tests of the method as it's run here weren't blind: the calculation, and our rules for which values count, were refined after results on those cases had been seen, though nothing was fitted to them. Formation energies were checked only for 8 interstitial 3d metals in Si, and were 0.43 eV (16%) from measured ones on average, and mostly too low.", "formation_energies": "They are VASP's, all lowered by 0.03 eV, which is our DFT code's difference from it on single points at a charge of +2, each with its own elements. That is because VASP's PAW files here are lighter."}, "values": {"host_band_gap_in_HSE06_eV": 3.38, "stable_charges": [2, 1, 0], "transition_levels": [{"charges": "+2/+1", "above_valence_band_eV": 2.12, "below_conduction_band_eV": 1.26}, {"charges": "+1/0", "above_valence_band_eV": 3.07, "below_conduction_band_eV": 0.31}], "formation_energy_with_fermi_level_at_valence_band_top_eV": {"+2": -1.45, "+1": 0.67, "0": 3.73, "-1": 7.83}, "formation_energy_with_fermi_level_in_mid_gap_eV": 1.93, "growth_for_these_energies": {"favours_the_defect": "most", "chemical_potentials_from_elements_at_0_K_eV": {"Mn": -0.45}, "in_equilibrium_with": ["solid MnZn₃ from the Materials Project", "solid MnS from the Materials Project"]}, "unpaired_electrons": {"+2": 5, "+1": 4, "0": 3}, "capture_of_a_carrier": {"charge_before": 1, "captures": "hole", "zero_phonon_line_eV": 2.12, "relaxation_energy_eV": 0.95, "mean_phonon_energy_meV": 25, "huang_rhys_factor": 38.7, "classical_barrier_to_nonradiative_capture_eV": 0.35, "emission_peak_if_radiative_eV": 1.16, "emission_width_at_300_K_eV": 0.54}}, "bader_charges": {"method": "Bader's partition of r²SCAN's density in our DFT code, on VASP's structures and spins, in units of e. They are usually much smaller than formal charges.", "by_the_cell's_charge": {"+2": {"guest": 1.15, "nearest_neighbours": [{"element": "Zn", "count": 6, "mean_charge": 0.96, "in_the_perfect_crystal": 0.97}, {"element": "S", "count": 4, "mean_charge": -1.01, "in_the_perfect_crystal": -0.97}]}, "+1": {"guest": 0.88, "nearest_neighbours": [{"element": "Zn", "count": 1, "mean_charge": 0.74, "in_the_perfect_crystal": 0.97}, {"element": "S", "count": 4, "mean_charge": -1.02, "in_the_perfect_crystal": -0.97}]}, "0": {"guest": 0.56, "nearest_neighbours": [{"element": "Zn", "count": 1, "mean_charge": 0.68, "in_the_perfect_crystal": 0.97}, {"element": "S", "count": 2, "mean_charge": -1.01, "in_the_perfect_crystal": -0.97}]}}}, "second_code": {"method": "Our DFT code repeated the stable states in r²SCAN as single points on VASP's structures and spins, with its own PAW files and its own energies of the elements. It then searched each for a lower electronic state, with the spin free and the atoms held. The structures, the band edges, any change in a larger supercell and any hydrogen-like estimate are taken from the first calculation, so those aren't checked.", "levels_above_valence_band": {"(+2/+1)": {"VASP_eV": 2.12, "dft_eV": 2.12, "difference_as_percent_of_the_gap": 0.2}, "(+1/0)": {"VASP_eV": 3.07, "dft_eV": 3.06, "difference_as_percent_of_the_gap": -0.4}}, "formation_energy_from_the_elements_in_mid_gap": {"VASP_eV": 1.5, "dft_eV": 1.48, "difference_as_percent": -1.7}, "search_by_charge": {"+2": "It found no state more than 0.05 eV lower.", "+1": "It found no state more than 0.05 eV lower.", "0": "It found no state more than 0.05 eV lower."}}}, "HSE06": {"method": {"name": "HSE06 supercell at one k-point, with the atoms relaxed from where r²SCAN left them after a search in PBEsol, and corrected for its size, with r²SCAN's changes of energy in a larger supercell of 128 atoms", "program": "Our DFT code, after the semilocal runs in VASP 6.6.1, with our own scripts for the search, the relaxations and the size correction", "known_error": "As it's run here, against 9 measured levels of interstitials (all in Si or Ge), this method was 0.13 eV off on average, or 12% of the gap (28% at worst), where guessing mid-gap is 26% off. Any that it didn't find in the gap (2) count as at its edge. That missed our pass mark, since it lacked over a fifth of the levels. It gave no value for 1 more. The tests of the method as it's run here weren't blind: the calculation, and our rules for which values count, were refined after results on those cases had been seen, though nothing was fitted to them."}, "values": {"host_band_gap_eV": 3.38, "stable_charges": [2, 1, 0], "further_charges_may_be_stable": true, "transition_levels": [{"charges": "+2/+1", "above_valence_band_eV": 2.32, "below_conduction_band_eV": 1.06}, {"charges": "+1/0", "above_valence_band_eV": null, "below_conduction_band_eV": null}], "capture_of_a_carrier": {"charge_before": 1, "captures": "hole", "zero_phonon_line_eV": 2.32, "relaxation_energy_eV": 1.0, "mean_phonon_energy_meV": 25, "huang_rhys_factor": 39.7, "classical_barrier_to_nonradiative_capture_eV": 0.44, "emission_peak_if_radiative_eV": 1.32, "emission_width_at_300_K_eV": 0.56}}}, "DD-RSH-CAM": {"method": {"name": "DD-RSH-CAM supercell at one k-point, with the atoms relaxed from where r²SCAN left them after a search in PBEsol, and corrected for its size, with r²SCAN's changes of energy in a larger supercell of 128 atoms", "program": "Our DFT code, after the semilocal runs in VASP 6.6.1, with our own scripts for the search, the relaxations and the size correction", "known_error": "As it's run here, against 9 measured levels of interstitials (all in Si or Ge), this method was 0.23 eV off on average, or 20% of the gap (54% at worst), and mostly too high, where guessing mid-gap is 26% off. Any that it didn't find in the gap (2) count as at its edge. That missed our pass mark, since it lacked over a fifth of the levels. It gave no value for 1 more. The tests of the method as it's run here weren't blind: the calculation, and our rules for which values count, were refined after results on those cases had been seen, though nothing was fitted to them."}, "values": {"host_band_gap_eV": 4.09, "stable_charges": [2, 1, 0], "further_charges_may_be_stable": true, "transition_levels": [{"charges": "+2/+1", "above_valence_band_eV": 3.31, "below_conduction_band_eV": 0.79}, {"charges": "+1/0", "above_valence_band_eV": null, "below_conduction_band_eV": null}], "capture_of_a_carrier": {"charge_before": 1, "captures": "hole", "zero_phonon_line_eV": 3.31, "relaxation_energy_eV": 1.14, "mean_phonon_energy_meV": 25, "huang_rhys_factor": 45.3, "classical_barrier_to_nonradiative_capture_eV": 1.03, "emission_peak_if_radiative_eV": 2.17, "emission_width_at_300_K_eV": 0.59}}}}, "agreement": "The functionals r²SCAN, HSE06 and DD-RSH-CAM agree that this defect can turn positive (a donor level), and that it is stable at a charge of +2, +1 and 0. A level counts here however deep it is, and needn't dope the crystal. Further charges may be stable in HSE06 and DD-RSH-CAM. The one level that can be compared is (+2/+1): r²SCAN, HSE06 and DD-RSH-CAM put it 63%, 69% and 81% of the way up their gaps, and differ by 18% of the gap. Levels that aren't settled in HSE06 and DD-RSH-CAM are left out of this comparison, and may differ more. These results aren't independent: the hybrids start from r²SCAN's structures and spins, or from each other's, and try no other charge, and r²SCAN takes HSE06's band edges.", "formation_energy_from_the_elements_in_mid_gap": {"about": "The guest comes from its element at 0 K, and any atom that it replaces returns to its own, so no compound limits their chemical potentials. The Fermi level is in the middle of HSE06's gap, and each method has its own lowest charge there. The elements have r²SCAN's structures and magnetic orders in each method, but for weak moments and moves worth under 0.05 eV, and any change that r²SCAN found in a larger supercell is added in each. Unless it's noted otherwise, the r²SCAN and rev-vdW-DF2 values are VASP's, shifted by our DFT code's difference from it on single points in r²SCAN. The HSE06 value comes from the same code and supercells as its levels, with no dispersion forces. The rev-vdW-DF2 value comes from single points in VASP on r²SCAN's structures and spins, at each charge within 0.5 eV of the lowest in r²SCAN. HSE06's and rev-vdW-DF2's formation energies haven't been checked against measurements. HSE06's value rests on elemental Mn, and a hybrid is poorly suited to a magnetic metal.", "r²SCAN": {"program": "VASP, shifted towards our DFT code", "charge": 2, "energy_eV": 1.48}, "HSE06": {"program": "our DFT code", "charge": 2, "energy_eV": 0.99, "by_charge_with_fermi_level_at_valence_band_top_eV": {"+2": -2.39, "+1": -0.07}}, "rev-vdW-DF2": {"program": "VASP, shifted towards our DFT code", "charge": 2, "energy_eV": 2.2}, "agreement": {"on_the_sign": "they agree", "spread_eV": 1.21, "spread_as_percent_of_the_mean_size": 78}}, "explaining_quantities": {"about": "These are for the first supercell, and the charges that came out stable, except those whose energy is only an estimate. Each functional relaxes from the last one's structure, and stops once it's predicted to gain under 8 meV more (16 in r²SCAN, after its first step), so distances may be a few hundredths of an Å off its own minimum, or still the last one's. One k-point can split bonds that should be equal, by as much as 6% for a soft centre in a narrow gap, and so a splitting of that size doesn't show a real distortion. A guest's move off its site may be false too. Orbitals are Kohn–Sham ones at the supercell's one k-point, which misses the band edges, and count from that functional's own valence-band top with no correction for the cell's charge, so they aren't transition levels. The nearest atoms needn't all be bonded.", "host_band_edges_on_r²SCAN's_structure_with_the_mean_potentials_aligned": {"r²SCAN": {"valence_band_top_eV": 0.0, "conduction_band_bottom_eV": 2.7}, "HSE06": {"valence_band_top_eV": -0.45, "conduction_band_bottom_eV": 2.92}}, "host_static_permittivity_in_r²SCAN_principal_values": [8.5, 8.5, 8.5], "r²SCAN": {"moments_and_shares": "within VASP's atomic spheres", "by_charge": {"+2": {"nearest_atoms_Å": {"S": [2.36, 2.36, 2.37, 2.37], "Zn": [2.86, 2.87, 2.87, 2.87, 2.87, 2.88]}, "largest_move_of_a_host_atom_Å": 0.18, "the_cell's_moment_μB": 5, "moment_on_the_guest_μB": 4.18, "highest_filled_orbital": {"eV": -0.11, "percent_on_the_guest": 6}, "lowest_empty_orbital": {"eV": 2.46, "percent_on_the_guest": 81}}, "+1": {"nearest_atoms_Å": {"S": [2.3, 2.32, 2.54, 2.56], "Zn": [2.4]}, "largest_move_of_a_host_atom_Å": 0.31, "the_cell's_moment_μB": 4, "moment_on_the_guest_μB": 3.7, "highest_filled_orbital": {"eV": 1.73, "percent_on_the_guest": 58}, "lowest_empty_orbital": {"eV": 2.99, "percent_on_the_guest": 76}}, "0": {"nearest_atoms_Å": {"S": [2.22, 2.24, 2.79], "Zn": [2.32]}, "largest_move_of_a_host_atom_Å": 0.32, "the_cell's_moment_μB": 3, "moment_on_the_guest_μB": 3.01, "highest_filled_orbital": {"eV": 2.59, "percent_on_the_guest": 77}, "lowest_empty_orbital": {"eV": 3.63, "percent_on_the_guest": 4}}}}, "HSE06": {"moments_and_shares": "Hirshfeld's and Voronoi's, in our DFT code", "by_charge": {"+2": {"nearest_atoms_Å": {"S": [2.35, 2.34, 2.35, 2.35], "Zn": [2.87, 2.88, 2.88, 2.88, 2.88, 2.88]}, "largest_move_of_a_host_atom_Å": 0.18, "the_cell's_moment_μB": 5, "moment_on_the_guest_μB": 4.27, "highest_filled_orbital": {"eV": -0.17, "percent_on_the_guest": 2}, "lowest_empty_orbital": {"eV": 3.62, "percent_on_the_guest": 51}}, "+1": {"nearest_atoms_Å": {"S": [2.29, 2.31, 2.54, 2.54], "Zn": [2.41]}, "largest_move_of_a_host_atom_Å": 0.3, "the_cell's_moment_μB": 4, "moment_on_the_guest_μB": 3.78, "highest_filled_orbital": {"eV": 1.9, "percent_on_the_guest": 46}, "lowest_empty_orbital": {"eV": 4.12, "percent_on_the_guest": 28}}}}, "DD-RSH-CAM": {"moments_and_shares": "Hirshfeld's and Voronoi's, in our DFT code", "by_charge": {"+2": {"nearest_atoms_Å": {"S": [2.36, 2.36, 2.36, 2.36], "Zn": [2.88, 2.89, 2.89, 2.89, 2.89, 2.89]}, "largest_move_of_a_host_atom_Å": 0.19, "the_cell's_moment_μB": 5, "moment_on_the_guest_μB": 4.46, "highest_filled_orbital": {"eV": -0.21, "percent_on_the_guest": 1}, "lowest_empty_orbital": {"eV": 4.76, "percent_on_the_guest": 8}}, "+1": {"nearest_atoms_Å": {"S": [2.34, 2.35, 2.54, 2.54], "Zn": [2.45]}, "largest_move_of_a_host_atom_Å": 0.38, "the_cell's_moment_μB": 4, "moment_on_the_guest_μB": 4.19, "highest_filled_orbital": {"eV": 2.62, "percent_on_the_guest": 30}, "lowest_empty_orbital": {"eV": 4.92, "percent_on_the_guest": 5}}}}}, "structure": {"host": {"relaxed_in": "r²SCAN", "relaxed_by": "our DFT code", "cell": {"a": 5.39}, "sites": [["Zn", "4a", 0, 0, 0], ["S", "4c", 0.25, 0.25, 0.25]], "starting_structure": "a measured one from the Crystallography Open Database"}, "defect_in_r²SCAN": {"supercell_vectors_Å": [[-8.085, 0.0, 8.085], [0.0, 8.085, 8.085], [-8.085, 8.085, 0.0]], "the_16_nearest_atoms_from_the_guest_by_charge_Å": {"+2": [["S", -1.36, 1.36, 1.36], ["S", 1.36, 1.36, -1.36], ["S", -1.37, -1.37, -1.36], ["S", 1.37, -1.37, 1.37], ["Zn", 0.0, -2.86, 0.0], ["Zn", 2.87, 0.01, 0.0], ["Zn", 0.0, 0.01, 2.87], ["Zn", -2.87, 0.01, 0.0], ["Zn", 0.0, 0.01, -2.87], ["Zn", 0.0, 2.88, 0.0], ["S", 1.37, 4.06, 1.37], ["S", -4.06, -1.37, 1.37], ["S", -1.37, 4.06, -1.37], ["S", -4.06, 1.37, -1.37], ["S", 1.37, 1.37, 4.06], ["S", -1.37, -1.37, 4.06]], "+1": [["S", 1.52, -0.79, 1.54], ["S", -1.55, -0.8, -1.53], ["Zn", -0.04, -2.4, -0.03], ["S", 1.32, 1.71, -1.34], ["S", -1.35, 1.71, 1.34], ["Zn", 2.85, 0.47, 0.06], ["Zn", -0.06, 0.47, -2.87], ["Zn", 0.03, 0.47, 2.87], ["Zn", -2.88, 0.47, -0.04], ["Zn", -0.02, 3.17, 0.0], ["S", 1.33, -3.63, -1.36], ["S", -1.38, -3.63, 1.35], ["S", 4.03, -0.94, -1.33], ["S", 1.32, -0.94, -4.05], ["S", -1.36, -0.94, 4.06], ["S", -4.07, -0.94, 1.33]], "0": [["S", 1.53, -0.54, 1.52], ["S", -1.53, -0.55, -1.54], ["Zn", -0.03, -2.32, -0.03], ["S", -1.35, 2.05, 1.32], ["Zn", -0.06, 0.67, 2.73], ["S", 1.33, 2.07, -1.35], ["Zn", 2.73, 0.68, -0.06], ["Zn", 0.04, 0.67, -2.75], ["Zn", -2.76, 0.67, 0.03], ["Zn", -0.01, 3.44, -0.01], ["S", -1.4, -3.49, 1.36], ["S", 1.37, -3.49, -1.4], ["Zn", 2.68, -2.05, -2.7], ["Zn", -2.7, -2.06, 2.67], ["S", -1.38, -0.71, 4.03], ["S", 4.03, -0.7, -1.38]]}}}, "notes": {"on all the methods": ["Charges from +3 to −1 were calculated, in a supercell of 54 atoms whose images lie 11.4 Å apart. There, at one mean-value k-point, away from Γ, VASP relaxed 116 defect structures with PBEsol, and then, with r²SCAN, the best at each charge that the defect held. A relaxation stops, often at its first step in the second functional, once it is predicted to gain under 4 meV more in the first or 8 meV in the second (16 after its first step), and that gain is counted. One that runs out of steps may have up to 50 meV left. The size correction (after Kumagai and Oba) uses a static permittivity of 8.5. Of the structures in PBEsol, 72 began from random places, at charges of +2, +1 and 0. An earlier best structure at each such charge was also relaxed further in PBEsol, towards a tolerance of 0.2 meV. Where PBEsol left other forms near the best there, the lowest few were relaxed in r²SCAN too. Last, six in PBEsol began from the best structure of a nearby charge. That stage, with its finds carried to nearby charges, lowered the first supercell's own state by 0.41 eV at +1.", "Only its likeliest places and some random ones were calculated, so a lower one may have been missed.", "A guest that takes a host atom's site, and leaves that atom between the others, can count as this defect too, but the search often misses such forms. The values aren't compared with those of the two as separate defects, which may cost less.", "Only the nearest neighbours are listed, so longer bonds may be left out.", "Every value leaves out spin–orbit coupling, which in r²SCAN narrows the host's gap by 0.02 eV (1%).", "The host was relaxed with its symmetry kept. On a coarser k-mesh that both codes took, VASP's gap with the supercell's PAW files differs from our DFT code's in HSE06 by −0.023 eV (−0.7%), and in DD-RSH-CAM by −0.018 eV (−0.4%).", "DD-RSH-CAM's share of exact exchange comes from the electronic permittivity in r²SCAN, and wasn't made self-consistent. Fitted to the screening in the random-phase approximation on r²SCAN's bands, its inverse range is 1.30 Å⁻¹.", "The search can still miss a lower structure. In 91 settled defects of a random sample, twelve further random starting structures at each charge that they held lowered the least energy at some Fermi level by over 0.1 eV in 11, in r²SCAN's first supercell. The median of those falls was 0.4 eV (17% of the gap), and the largest 1.9 eV. Counting unstable charges too, 27 of 424 states fell by over 0.1 eV. This record's search had one more round than was tested there, and how often that still misses a structure wasn't measured.", "At a charge of +1, the search's last stage replaced its earlier state, for a gain of under 0.5 eV. That earlier state could still be the lower in a larger supercell or a hybrid.", "To scale any error here, 0.1 eV is 3% of this crystal's gap in HSE06. The tests and other runs of ours that the methods' notes cite mostly used earlier builds of the programs."], "on r²SCAN": ["Aligned by the mean electrostatic potential, HSE06's valence-band top lies 0.45 eV below r²SCAN's, and its conduction-band bottom 0.22 eV above r²SCAN's, whose gap is 2.70 eV with the supercell's settings. Unless it is said below, a deep level stays put while those edges move, so its depth changes by that edge's shift.", "With r²SCAN, VASP also relaxed the states that are stable or nearly so in a larger supercell, of 128 atoms whose images lie 15.2 Å apart, and corrected them likewise. That changed their energies by −0.03 eV at +2, −0.02 eV at +1 and −0.01 eV at 0. The results include those changes, while the structures and the relaxation that follows a capture are the first cell's. Any other charge takes the change of the nearest one that was repeated. Counting from the valence-band top, the first cell alone gave (+2/+1) at 2.11 eV; (+1/0) at 3.06 eV.", "At a charge of +2, with five unpaired electrons and 92% of the atoms' spin on one Mn, it has 4 S at 2.36 Å and 6 Zn at 2.87 Å. At a charge of +1, with four unpaired electrons and 94% of the atoms' spin on one Mn, it has 4 S at 2.30 to 2.56 Å and 1 Zn at 2.40 Å. At a charge of 0, with three unpaired electrons and 94% of the atoms' spin on one Mn, it has 2 S at 2.23 Å and 1 Zn at 2.32 Å.", "From its element at 0 K, whatever else that would form, it costs 0.45 eV less.", "At a charge of +1 the defect can capture a hole from the valence-band top, which frees 2.12 eV. The atoms then move, by 4.6 amu^½ Å in mass-weighted distance, and give 0.95 eV to phonons, so the emission peaks at 1.16 eV. Of that relaxation, 0.20 eV is the correction for the cell's size, mostly for the ions' polarisation beyond it. The motion and its forces are only those within the cell. By the forces that set off that motion, the phonons' mean energy is 25 meV, and so the Huang–Rhys factor is 39. That makes the band 0.36 eV wide at half its height in the cold, and 0.54 eV at 300 K. The two states' parabolas cross 0.35 eV up, which is the classical barrier to capture without light. Any error in HSE06's gap passes into these energies. Stiff modes rule the phonons' mean energy, so the Huang–Rhys factor is a lower bound. This isn't the light of a transition within Mn's own d or f shells, which wasn't calculated. In our tests of an earlier version of this method in GaN, emission peaks were 0.15 to 0.9 eV too low, or 4 to 26% of its gap.", "Where Mn has a partly filled d or f shell, its levels are less sure, since r²SCAN misplaces such a shell.", "With the Fermi level less than 0.72 eV above the valence-band top its energy is below zero, so it would form until it had pushed the Fermi level back.", "HSE06 often makes so wide a gap too narrow, by a few tenths of an eV or, in the widest, by over 2 eV, so levels may lie further from one edge or both than is given, and one just inside the true gap may be missed. The edges' error also passes into the formation energies of charged states, and of those with a shallow or localised carrier.", "The chemical potentials rest on energies at 0 K in r²SCAN, by our DFT code, of the elements, the host and any competing phases, each relaxed within its symmetry and searched for lower magnetic states in small cells. Those phases were picked from lists of known and predicted crystals by earlier calculations and learned potentials' estimates, so one may have been missed. Unmeasured cells that seem to be only the host with a little of the guest weren't counted."], "on HSE06": ["Our DFT code then relaxed the perfect cell and four of the defect's structures in HSE06, on the same lattice. The perfect cell's atoms hardly moved. The valence-band top is the perfect cell's highest level, moved by HSE06's step from its k-point to the true top, and the gap of 3.4 eV is HSE06's by our DFT code.", "At each structure's end our DFT code searched for a lower electronic state, with the net spin free. The atoms were held in that search, so it can miss a state that is lower only once they have moved. For the states that count it found none more than 0.03 eV lower.", "With r²SCAN, VASP also relaxed the states that are stable or nearly so in a larger supercell, of 128 atoms whose images lie 15.2 Å apart, and corrected them likewise. That changed their energies by −0.03 eV at +2, −0.02 eV at +1 and −0.01 eV at 0. HSE06 wasn't run in that cell, and its energies at those charges are given the same changes. Any other charge takes the change of the nearest one that was repeated.", "As the Fermi level rises through the gap, the defect's charge goes from +2 to +1, then 0. (+2/+1) lies 2.32 eV above the valence-band top and 1.06 eV below the conduction-band bottom. (+1/0) isn't settled: at a charge of 0, a further electron may well be held like the one before it, but this method can't show by how much. It isn't known whether the defect can turn negative.", "Counting from the valence-band top, the study from r²SCAN's energies, in the same gap, has (+2/+1) at 2.12 eV; (+1/0) at 3.07 eV.", "At a charge of +2, with five unpaired electrons and 85% of the atoms' spin on one Mn, it has 4 S at 2.35 Å. At a charge of +1, with four unpaired electrons and 90% of the atoms' spin on one Mn, it has 4 S at 2.29 to 2.54 Å and 1 Zn at 2.41 Å.", "The defect's own relaxation in HSE06 gained 0.01 eV at +2, 0.01 eV at +1, 0.01 eV at 0 and 0.02 eV at −1.", "At a charge of +1 the defect can capture a hole from the valence-band top, which frees 2.32 eV. The atoms then move, by 4.6 amu^½ Å in mass-weighted distance, and give 1.00 eV to phonons, so the emission peaks at 1.32 eV. Of that relaxation, 0.20 eV is the correction for the cell's size, mostly for the ions' polarisation beyond it. The motion and its forces are only those within the cell. By the forces that set off that motion, the phonons' mean energy is 25 meV, and so the Huang–Rhys factor is 40. That makes the band 0.37 eV wide at half its height in the cold, and 0.56 eV at 300 K. The two states' parabolas cross 0.44 eV up, which is the classical barrier to capture without light. Any error in HSE06's gap passes into these energies. Stiff modes rule the phonons' mean energy, so the Huang–Rhys factor is a lower bound. This isn't the light of a transition within Mn's own d or f shells, which wasn't calculated. This hybrid's light, as it's calculated here, wasn't checked against measurement.", "Where Mn has a partly filled d or f shell, its levels are less sure, since its starting structures and spins come from semilocal functionals, and a hybrid too can misplace such a shell.", "These further numbers aren't settled. By HSE06's own states, at +2, +1, 0 and −1, (+1/0) lies 0.01 eV inside the conduction band.", "HSE06 often makes so wide a gap too narrow, by a few tenths of an eV or, in the widest, by over 2 eV, so levels may lie further from one edge or both than is given, and one just inside the true gap may be missed."], "on DD-RSH-CAM": ["Our DFT code then relaxed the perfect cell and four of the defect's structures in DD-RSH-CAM, on the same lattice. The perfect cell's atoms hardly moved. The valence-band top is the perfect cell's highest level, moved by DD-RSH-CAM's step from its k-point to the true top, and the gap of 4.1 eV is DD-RSH-CAM's by our DFT code. DD-RSH-CAM's share of exact exchange falls from 100% at short range to 18% at long range, which is the inverse of the crystal's electronic permittivity, and is half way between at 0.4 Å.", "At each structure's end our DFT code searched for a lower electronic state, with the net spin free. The atoms were held in that search, so it can miss a state that is lower only once they have moved. For the states that count it found none more than 0.03 eV lower.", "With r²SCAN, VASP also relaxed the states that are stable or nearly so in a larger supercell, of 128 atoms whose images lie 15.2 Å apart, and corrected them likewise. That changed their energies by −0.03 eV at +2, −0.02 eV at +1 and −0.01 eV at 0. DD-RSH-CAM wasn't run in that cell, and its energies at those charges are given the same changes. Any other charge takes the change of the nearest one that was repeated.", "As the Fermi level rises through the gap, the defect's charge goes from +2 to +1, then 0. (+2/+1) lies 3.31 eV above the valence-band top and 0.79 eV below the conduction-band bottom. (+1/0) isn't settled: at a charge of 0, a further electron may well be held like the one before it, but this method can't show by how much. It isn't known whether the defect can turn negative.", "Counting from the valence-band top, the study from r²SCAN's energies, in HSE06's gap of 3.4 eV, has (+2/+1) at 2.12 eV; (+1/0) at 3.07 eV. That puts (+2/+1) 1.26 eV and (+1/0) 0.31 eV below HSE06's conduction-band bottom.", "At a charge of +2, with five unpaired electrons and 89% of the atoms' spin on one Mn, it has 4 S at 2.36 Å and 1 Zn at 2.88 Å. At a charge of +1, with four unpaired electrons and 89% of the atoms' spin on one Mn, it has 4 S at 2.34 to 2.54 Å and 1 Zn at 2.45 Å.", "The defect's own relaxation in DD-RSH-CAM gained 0.02 eV at +2, 0.04 eV at +1, 0.08 eV at 0 and 0.17 eV at −1.", "At a charge of +1 the defect can capture a hole from the valence-band top, which frees 3.31 eV. The atoms then move, by 4.9 amu^½ Å in mass-weighted distance, and give 1.14 eV to phonons, so the emission peaks at 2.17 eV. Of that relaxation, 0.19 eV is the correction for the cell's size, mostly for the ions' polarisation beyond it. The motion and its forces are only those within the cell. By the forces that set off that motion, the phonons' mean energy is 25 meV, and so the Huang–Rhys factor is 45. That makes the band 0.40 eV wide at half its height in the cold, and 0.59 eV at 300 K. The two states' parabolas cross 1.0 eV up, which is the classical barrier to capture without light. Any error in DD-RSH-CAM's gap passes into these energies. Stiff modes rule the phonons' mean energy, so the Huang–Rhys factor is a lower bound. This isn't the light of a transition within Mn's own d or f shells, which wasn't calculated. This hybrid's light, as it's calculated here, wasn't checked against measurement.", "Where Mn has a partly filled d or f shell, its levels are less sure, since its starting structures and spins come from semilocal functionals, and a hybrid too can misplace such a shell.", "These further numbers aren't settled. By DD-RSH-CAM's own states, at +2, +1, 0 and −1, (+1/0) lies 0.31 eV inside the conduction band."]}, "run_times": ["HSE06 single point, with a search for lower states, in our DFT code, 2 runs (54 to 55 atoms): 117 to 146 s each on 8 vCPUs (AMD EPYC).", "HSE06 relaxation, with a search for lower states, in our DFT code, 6 runs (54 to 55 atoms): 139 to 912 s each on 8 vCPUs (AMD EPYC, Intel Xeon).", "HSE06 band edges of the host in our DFT code (2 atoms): 5 s on 16 vCPUs (AMD EPYC).", "DD-RSH-CAM single point, with a search for lower states, in our DFT code, 2 runs (54 to 55 atoms): 419 to 439 s each on 8 vCPUs (AMD EPYC, Intel Xeon).", "DD-RSH-CAM relaxation, with a search for lower states, in our DFT code, 6 runs (54 to 55 atoms): 151 to 1,541 s each on 8 vCPUs (AMD EPYC, Intel Xeon).", "DD-RSH-CAM band edges of the host in our DFT code (2 atoms): 7 s on 16 vCPUs (AMD EPYC).", "HSE06 single point of a reference in our DFT code (29 atoms): 716 s on 8 vCPUs (AMD EPYC).", "r²SCAN single point, with a search for lower states, in our DFT code, 4 runs (54 to 55 atoms): 41 to 68 s each on 8 vCPUs (AMD EPYC).", "r²SCAN single point of a reference in our DFT code (29 atoms): 75 s on 8 vCPUs (AMD EPYC)."]}